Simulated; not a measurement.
{"pair": "As–Zr", "atomic_numbers": [33, 40], "series": ["Short-range repulsion between As and another atom", "Short-range repulsion between Zr and another atom"], "about": "The energy of two neutral atoms as they're pushed together, over that of the separate atoms in the same method. It sets how an ion scatters and slows in plasma etching, sputtering and implantation. Each value is that of the lowest electronic state found with the nuclei at rest. A real collision can be too fast to stay in that state, and can eject electrons, and in a solid the neighbours change the last few eV.", "method": "All-electron calculations in PySCF, spin-unrestricted, with scalar relativity (spin-free X2C), Gaussian nuclei, density fitting and no spin–orbit coupling. The basis is Dyall's uncontracted all-electron triple-zeta one, to which we added even-tempered diffuse functions, and d and f functions in its gaps. It has no counterpoise correction. Of the functionals, r²SCAN is the main one, and only ωB97M-V has a term for dispersion.", "search": "At each distance r²SCAN searched the spins and the numbers of filled σ, π, δ and φ orbitals, in the like double-zeta basis, with real orbitals and the symmetry C2v. It moved one electron at a time, tried the neighbouring distances' configurations and orbitals, and tried opposite spins on the two atoms. The other methods ranked up to twelve of its configurations within 2 eV of its lowest, in that basis. Its own lowest few and each of theirs were then run in the triple-zeta basis, where each method gives its lowest. They all start from r²SCAN's orbitals, so they can miss a state that it puts higher or lacks, as where Hartree–Fock would part the two spins further, or slide into another of the same symmetry. No solution's stability was tested, so one may be a saddle point, and too high. For each free atom, up to eight within 2 eV were run in every method. A d-block atom was also run from every high-spin filling of its s and d orbitals, and of their hybrids. Under about 100 eV, Hartree–Fock then made a like search of its own for the pair, and gives the lower of its two results. MP2 and CCSD(T) weren't run on that search's states.", "correlated_methods": "CCSD(T) is unrestricted MP2 in the triple-zeta basis, plus the difference between CCSD(T) and MP2 in the double-zeta one, without its highest empty orbitals. For the pair it's the lowest over the configurations that are lowest in r²SCAN, ωB97M-V or MP2. A run with an amplitude over 0.6 has broken down, and isn't counted, for the pair or for an atom. CCSD(T) also needs the same Hartree–Fock determinant in both bases. So under 100 eV it isn't given where a jump in the difference between their MP2 correlation energies suggests otherwise, as at about 0.2% of points. MP2 and CCSD(T) correlate the outer 27 of the 73 electrons, and are given only at distances where a gap still lies between those and the rest. In MP2 tests of four heavy pairs that freeze shallow shells, that raised the repulsion by up to 4% at 20 to 110 eV, and by up to 16% at a few eV.", "formulas": "ZBL, Kr–C and Molière aren't calculations of this pair. They're the general screened Coulomb formulas that simulators of sputtering and implantation use, with the last two on Firsov's screening length, as in SDTrimSP's manual (Mutzke et al., report IPP 2019-02).", "numerical_checks": "A sample of 89 pairs was searched again, about twice as widely. Atoms with open d shells are the hardest to search, and there is one such atom in 39 of those pairs, and two in 14. Of the sample's 1845 distances, the second search was over 0.05 eV lower at 5 (at worst by 0.08 eV, for Mg–La at 2.2 Å, or 4% of its energy of 2.11 eV), and the first at 4 (at worst by 0.12 eV, for Br–Zr at 2 Å, or 7.1% of its energy of -1.67 eV). At 24 test geometries of 12 pairs, a much finer grid, exact integrals on the same density, and dropping fewer nearly dependent functions each moved r²SCAN's repulsion by at most 0.004 eV, and at most 0.7%.", "lab_check": "This sort of pair hasn't been checked against measurements, which we have only for pairs of noble gases. Pairs of noble gases missed our check against 26 curves of 14 pairs, which were fitted to the scattering of fast beams between 1954 and 1974, and mostly come from one review (Leonas, Sov. Phys. Usp. 15, 266 (1973)). At the middles of those curves, from 0.4 to 78 eV, r²SCAN's closest approach is off by a mean 5.4% (the mark was 5%, the signed mean is +3.7% and the worst 13%), CCSD(T)'s by 5.4% and the ZBL formula's by 9.7%. In its changes between pairs, of a mean 0.61 Å, r²SCAN is off by 21% (the mark was a third), with the right sign in 219 of the 222 over 0.1 Å.", "doubts": ["CCSD(T) puts the free Zr atom's configuration that is lowest in r²SCAN 0.7 eV over another. So the two methods' curves end in unlike atoms, and r²SCAN's last few eV are less sure, as are the formulas' errors against them."], "free_atoms_in_r²SCAN": {"As": {"spin": 3, "highest_filled_level_eV": -6.31}, "Zr": {"spin": 4, "highest_filled_level_eV": -3.19, "spin_in_other_methods": {"LDA": 2, "ωB97M-V": 2, "Hartree–Fock": 2, "MP2": 2, "CCSD(T)": 2}}}, "energies_eV": [{"distance_Å": 0.3, "r²SCAN": 8395.3, "LDA": 8374.5, "PBE0": 8389.9, "ωB97M-V": 8395.2, "Hartree–Fock": 8403.6, "ZBL": 8498.4, "Kr–C": 8287.8, "Molière": 8682.0}, {"distance_Å": 0.35, "r²SCAN": 5667.0, "LDA": 5649.3, "PBE0": 5664.2, "ωB97M-V": 5668.4, "Hartree–Fock": 5681.4, "ZBL": 5722.2, "Kr–C": 5592.4, "Molière": 6112.3}, {"distance_Å": 0.4, "r²SCAN": 3918.6, "LDA": 3903.8, "PBE0": 3915.5, "ωB97M-V": 3919.4, "Hartree–Fock": 3927.8, "MP2": 3923.3, "CCSD(T)": 3924.5, "ZBL": 3986.0, "Kr–C": 3894.1, "Molière": 4440.7}, {"distance_Å": 0.45, "r²SCAN": 2811.5, "LDA": 2799.2, "PBE0": 2809.0, "ωB97M-V": 2812.4, "Hartree–Fock": 2819.5, "MP2": 2814.9, "CCSD(T)": 2816.1, "ZBL": 2853.3, "Kr–C": 2781.0, "Molière": 3299.9}, {"distance_Å": 0.5, "r²SCAN": 2086.2, "LDA": 2075.6, "PBE0": 2084.8, "ωB97M-V": 2087.5, "Hartree–Fock": 2096.2, "MP2": 2090.5, "CCSD(T)": 2091.9, "ZBL": 2088.3, "Kr–C": 2028.2, "Molière": 2493.1}, {"distance_Å": 0.6, "r²SCAN": 1116.6, "LDA": 1109.5, "PBE0": 1115.6, "ωB97M-V": 1117.4, "Hartree–Fock": 1122.3, "MP2": 1116.9, "CCSD(T)": 1118.1, "ZBL": 1178.5, "Kr–C": 1134.8, "Molière": 1474.0}, {"distance_Å": 0.7, "r²SCAN": 630.7, "LDA": 625.4, "PBE0": 630.3, "ωB97M-V": 631.6, "Hartree–Fock": 635.7, "MP2": 630.3, "CCSD(T)": 631.6, "ZBL": 700.9, "Kr–C": 669.1, "Molière": 899.9}, {"distance_Å": 0.8, "r²SCAN": 382.8, "LDA": 378.4, "PBE0": 382.6, "ωB97M-V": 383.6, "Hartree–Fock": 388.0, "MP2": 382.4, "CCSD(T)": 383.7, "ZBL": 433.3, "Kr–C": 410.2, "Molière": 561.7}, {"distance_Å": 0.9, "r²SCAN": 244.1, "LDA": 240.1, "PBE0": 244.0, "ωB97M-V": 244.8, "Hartree–Fock": 249.6, "MP2": 243.8, "CCSD(T)": 245.2, "ZBL": 276.1, "Kr–C": 258.9, "Molière": 356.4}, {"distance_Å": 1.0, "r²SCAN": 159.4, "LDA": 155.7, "PBE0": 159.2, "ωB97M-V": 159.9, "Hartree–Fock": 164.7, "MP2": 159.0, "CCSD(T)": 160.5, "ZBL": 180.4, "Kr–C": 167.0, "Molière": 229.0}, {"distance_Å": 1.1, "r²SCAN": 104.3, "LDA": 101.0, "PBE0": 104.2, "ωB97M-V": 105.1, "Hartree–Fock": 109.3, "MP2": 104.1, "CCSD(T)": 105.4, "ZBL": 120.4, "Kr–C": 109.6, "Molière": 148.6}, {"distance_Å": 1.2, "r²SCAN": 67.97, "LDA": 65.14, "PBE0": 67.93, "ωB97M-V": 68.71, "Hartree–Fock": 72.77, "MP2": 67.88, "CCSD(T)": 69.08, "ZBL": 81.93, "Kr–C": 72.8, "Molière": 97.26}, {"distance_Å": 1.3, "r²SCAN": 44.28, "LDA": 41.78, "PBE0": 44.27, "ωB97M-V": 44.95, "Hartree–Fock": 48.83, "MP2": 44.17, "CCSD(T)": 45.3, "ZBL": 56.7, "Kr–C": 48.86, "Molière": 64.1}, {"distance_Å": 1.4, "r²SCAN": 28.8, "LDA": 26.64, "PBE0": 28.82, "ωB97M-V": 29.43, "Hartree–Fock": 32.64, "MP2": 28.71, "CCSD(T)": 29.71, "ZBL": 39.87, "Kr–C": 33.06, "Molière": 42.5}, {"distance_Å": 1.5, "r²SCAN": 17.93, "LDA": 15.91, "PBE0": 17.95, "ωB97M-V": 18.42, "Hartree–Fock": 21.58, "MP2": 18.01, "CCSD(T)": 18.74, "ZBL": 28.44, "Kr–C": 22.52, "Molière": 28.32}, {"distance_Å": 1.6, "r²SCAN": 10.66, "LDA": 8.527, "PBE0": 10.59, "ωB97M-V": 10.82, "Hartree–Fock": 14.16, "MP2": 10.55, "CCSD(T)": 11.15, "ZBL": 20.56, "Kr–C": 15.42, "Molière": 18.95}, {"distance_Å": 1.8, "r²SCAN": 2.04, "LDA": -0.096, "PBE0": 1.799, "ωB97M-V": 2.154, "Hartree–Fock": 5.534, "MP2": 1.489, "CCSD(T)": 2.195, "ZBL": 11.13, "Kr–C": 7.325, "Molière": 8.589}, {"distance_Å": 2.0, "r²SCAN": -1.852, "LDA": -3.813, "PBE0": -2.038, "ωB97M-V": -1.576, "Hartree–Fock": 1.509, "MP2": -2.186, "CCSD(T)": -1.741, "ZBL": 6.263, "Kr–C": 3.527, "Molière": 3.94}, {"distance_Å": 2.2, "r²SCAN": -3.132, "LDA": -4.984, "PBE0": -3.255, "ωB97M-V": -2.734, "Hartree–Fock": 0.097, "MP2": -2.877, "CCSD(T)": -3.018, "ZBL": 3.637, "Kr–C": 1.717, "Molière": 1.826}], "closest_approach": {"about": "The turning point of a head-on collision with that energy in the centre-of-mass frame, by interpolating each method's energies.", "values": [{"energy_eV": 1, "distance_Å": {"r²SCAN": 1.839, "LDA": 1.763, "PBE0": 1.83, "ωB97M-V": 1.845, "Hartree–Fock": 2.043, "MP2": 1.818, "CCSD(T)": 1.844, "ZBL": 2.711, "Kr–C": 2.352, "Molière": 2.358}, "formulas'_errors_in_%_of_r²SCAN's_distance": {"ZBL": 47.4, "Kr–C": 27.9, "Molière": 28.2}, "of_the_methods_but_Hartree–Fock": {"spread_in_%_of_r²SCAN's_distance": 4.5, "against_ZBL": "all stop the atoms closer together"}}, {"energy_eV": 3, "distance_Å": {"r²SCAN": 1.768, "LDA": 1.708, "PBE0": 1.761, "ωB97M-V": 1.771, "Hartree–Fock": 1.906, "MP2": 1.752, "CCSD(T)": 1.773, "ZBL": 2.273, "Kr–C": 2.045, "Molière": 2.071}, "formulas'_errors_in_%_of_r²SCAN's_distance": {"ZBL": 28.6, "Kr–C": 15.7, "Molière": 17.1}, "of_the_methods_but_Hartree–Fock": {"spread_in_%_of_r²SCAN's_distance": 3.7, "against_ZBL": "all stop the atoms closer together"}}, {"energy_eV": 10, "distance_Å": {"r²SCAN": 1.611, "LDA": 1.577, "PBE0": 1.61, "ωB97M-V": 1.613, "Hartree–Fock": 1.679, "MP2": 1.609, "CCSD(T)": 1.619, "ZBL": 1.836, "Kr–C": 1.716, "Molière": 1.761}, "formulas'_errors_in_%_of_r²SCAN's_distance": {"ZBL": 14.0, "Kr–C": 6.5, "Molière": 9.3}, "of_the_methods_but_Hartree–Fock": {"spread_in_%_of_r²SCAN's_distance": 2.6, "against_ZBL": "all stop the atoms closer together"}}, {"energy_eV": 30, "distance_Å": {"r²SCAN": 1.391, "LDA": 1.374, "PBE0": 1.391, "ωB97M-V": 1.396, "Hartree–Fock": 1.421, "MP2": 1.39, "CCSD(T)": 1.398, "ZBL": 1.484, "Kr–C": 1.425, "Molière": 1.486}, "formulas'_errors_in_%_of_r²SCAN's_distance": {"ZBL": 6.7, "Kr–C": 2.5, "Molière": 6.8}, "of_the_methods_but_Hartree–Fock": {"spread_in_%_of_r²SCAN's_distance": 1.7, "against_ZBL": "all stop the atoms closer together"}}, {"energy_eV": 100, "distance_Å": {"r²SCAN": 1.11, "LDA": 1.102, "PBE0": 1.11, "ωB97M-V": 1.112, "Hartree–Fock": 1.122, "MP2": 1.11, "CCSD(T)": 1.113, "ZBL": 1.148, "Kr–C": 1.122, "Molière": 1.193}, "formulas'_errors_in_%_of_r²SCAN's_distance": {"ZBL": 3.4, "Kr–C": 1.1, "Molière": 7.5}, "of_the_methods_but_Hartree–Fock": {"spread_in_%_of_r²SCAN's_distance": 0.9, "against_ZBL": "all stop the atoms closer together"}}, {"energy_eV": 300, "distance_Å": {"r²SCAN": 0.853, "LDA": 0.85, "PBE0": 0.853, "ωB97M-V": 0.854, "Hartree–Fock": 0.857, "MP2": 0.853, "CCSD(T)": 0.854, "ZBL": 0.881, "Kr–C": 0.867, "Molière": 0.939}, "formulas'_errors_in_%_of_r²SCAN's_distance": {"ZBL": 3.3, "Kr–C": 1.7, "Molière": 10.0}, "of_the_methods_but_Hartree–Fock": {"spread_in_%_of_r²SCAN's_distance": 0.5, "against_ZBL": "all stop the atoms closer together"}}, {"energy_eV": 1000, "distance_Å": {"r²SCAN": 0.619, "LDA": 0.617, "PBE0": 0.618, "ωB97M-V": 0.619, "Hartree–Fock": 0.62, "MP2": 0.619, "CCSD(T)": 0.619, "ZBL": 0.631, "Kr–C": 0.623, "Molière": 0.678}, "formulas'_errors_in_%_of_r²SCAN's_distance": {"ZBL": 2.0, "Kr–C": 0.7, "Molière": 9.6}, "of_the_methods_but_Hartree–Fock": {"spread_in_%_of_r²SCAN's_distance": 0.2, "against_ZBL": "all stop the atoms closer together"}}, {"energy_eV": 3000, "distance_Å": {"r²SCAN": 0.4398, "LDA": 0.4391, "PBE0": 0.4397, "ωB97M-V": 0.4398, "Hartree–Fock": 0.4402, "MP2": 0.44, "CCSD(T)": 0.44, "ZBL": 0.4423, "Kr–C": 0.4384, "Molière": 0.4667}, "formulas'_errors_in_%_of_r²SCAN's_distance": {"ZBL": 0.6, "Kr–C": -0.3, "Molière": 6.1}, "of_the_methods_but_Hartree–Fock": {"spread_in_%_of_r²SCAN's_distance": 0.2, "against_ZBL": "all stop the atoms closer together"}}]}, "momentum_transfer_cross_section": {"about": "The classical scattering integral of 1 − cos θ over the impact area, at that energy in the centre-of-mass frame, by our own quadrature. A calculated curve counts only where it's positive, so the pair's attraction is left out. The nuclear stopping is the energy that the moving atom loses to one at rest, integrated over the impact area, and so is that area times half its loss in a head-on collision. It's for the elements' mean masses, and leaves out electronic stopping.", "values": [{"energy_eV": 100, "area_Å²": {"r²SCAN": 4.52, "LDA": 4.45, "PBE0": 4.52, "ωB97M-V": 4.54, "Hartree–Fock": 4.62, "MP2": 4.52, "CCSD(T)": 4.55, "ZBL": 4.83, "Kr–C": 4.59, "Molière": 5.11}, "formulas'_errors_in_%_of_r²SCAN's_area": {"ZBL": 7.0, "Kr–C": 1.6, "Molière": 13.2}, "nuclear_stopping": {"As on Zr": {"energy_in_the_laboratory_eV": 182, "eV_Å²": {"r²SCAN": 407.0, "ZBL": 436.0}}, "Zr on As": {"energy_in_the_laboratory_eV": 222, "eV_Å²": {"r²SCAN": 496.0, "ZBL": 530.0}}}}, {"energy_eV": 300, "area_Å²": {"r²SCAN": 2.78, "LDA": 2.75, "PBE0": 2.78, "ωB97M-V": 2.78, "Hartree–Fock": 2.81, "MP2": 2.78, "CCSD(T)": 2.78, "ZBL": 2.92, "Kr–C": 2.83, "Molière": 3.27}, "formulas'_errors_in_%_of_r²SCAN's_area": {"ZBL": 5.2, "Kr–C": 1.8, "Molière": 17.7}, "nuclear_stopping": {"As on Zr": {"energy_in_the_laboratory_eV": 546, "eV_Å²": {"r²SCAN": 751.0, "ZBL": 790.0}}, "Zr on As": {"energy_in_the_laboratory_eV": 665, "eV_Å²": {"r²SCAN": 915.0, "ZBL": 962.0}}}}, {"energy_eV": 1000, "area_Å²": {"r²SCAN": 1.48, "LDA": 1.47, "PBE0": 1.47, "ωB97M-V": 1.48, "Hartree–Fock": 1.48, "MP2": 1.47, "CCSD(T)": 1.48, "ZBL": 1.56, "Kr–C": 1.52, "Molière": 1.8}, "formulas'_errors_in_%_of_r²SCAN's_area": {"ZBL": 5.4, "Kr–C": 2.8, "Molière": 22.0}, "nuclear_stopping": {"As on Zr": {"energy_in_the_laboratory_eV": 1821, "eV_Å²": {"r²SCAN": 1330.0, "ZBL": 1400.0}}, "Zr on As": {"energy_in_the_laboratory_eV": 2218, "eV_Å²": {"r²SCAN": 1620.0, "ZBL": 1710.0}}}}, {"energy_eV": 3000, "area_Å²": {"r²SCAN": 0.789, "LDA": 0.787, "PBE0": 0.789, "ωB97M-V": 0.789, "Hartree–Fock": 0.791, "MP2": 0.79, "CCSD(T)": 0.79, "ZBL": 0.799, "Kr–C": 0.784, "Molière": 0.913}, "formulas'_errors_in_%_of_r²SCAN's_area": {"ZBL": 1.3, "Kr–C": -0.7, "Molière": 15.8}, "nuclear_stopping": {"As on Zr": {"energy_in_the_laboratory_eV": 5464, "eV_Å²": {"r²SCAN": 2130.0, "ZBL": 2160.0}}, "Zr on As": {"energy_in_the_laboratory_eV": 6653, "eV_Å²": {"r²SCAN": 2600.0, "ZBL": 2630.0}}}}]}, "electronic_states": {"about": "In r²SCAN. The screening is the energy as a share of the bare nuclei's repulsion. The spin is the excess of electrons with one spin over those with the other, or 2S. Where S² is well over S(S + 1), the determinant mixes several spin states, and its spin needn't be the true ground state's. Other methods' spins are given where their lowest configuration's differs. A dipole is positive if the second atom's end is. The next configuration's energy is over the lowest's, and is given only where one that was run lies within 1 eV. It has to differ in its numbers of σ, π, δ or φ electrons, or of doubly filled orbitals.", "values": [{"distance_Å": 0.3, "screening": 0.133, "electrons": "29 σ, 32 π, 12 δ", "spin": 1, "S²": 0.76, "highest_filled_level_eV": -3.38, "dipole_D": -2.1, "starts_tried": 5}, {"distance_Å": 0.35, "screening": 0.104, "electrons": "29 σ, 32 π, 12 δ", "spin": 1, "S²": 0.81, "highest_filled_level_eV": -3.01, "dipole_D": -3.75, "next_configuration_eV": 0.05, "starts_tried": 15}, {"distance_Å": 0.4, "screening": 0.0825, "electrons": "28 σ, 33 π, 12 δ", "spin": 1, "S²": 0.75, "highest_filled_level_eV": -3.23, "dipole_D": 1.68, "next_configuration_eV": 0.58, "starts_tried": 12}, {"distance_Å": 0.45, "screening": 0.0666, "electrons": "28 σ, 33 π, 12 δ", "spin": 1, "S²": 0.75, "highest_filled_level_eV": -2.98, "dipole_D": 1.28, "next_configuration_eV": 0.09, "starts_tried": 9}, {"distance_Å": 0.5, "screening": 0.0549, "electrons": "29 σ, 32 π, 12 δ", "spin": 1, "S²": 0.75, "highest_filled_level_eV": -3.64, "dipole_D": 1.4, "starts_tried": 8}, {"distance_Å": 0.6, "screening": 0.0352, "electrons": "30 σ, 32 π, 11 δ", "spin": 1, "S²": 0.75, "highest_filled_level_eV": -4.81, "dipole_D": 3.15, "next_configuration_eV": 0.62, "starts_tried": 16}, {"distance_Å": 0.7, "screening": 0.0232, "electrons": "30 σ, 32 π, 11 δ", "spin": 1, "S²": 0.75, "highest_filled_level_eV": -4.18, "dipole_D": 3.32, "starts_tried": 15}, {"distance_Å": 0.8, "screening": 0.0161, "electrons": "30 σ, 32 π, 11 δ", "spin": 1, "S²": 0.75, "highest_filled_level_eV": -3.76, "dipole_D": 3.48, "starts_tried": 14}, {"distance_Å": 0.9, "screening": 0.0116, "electrons": "30 σ, 32 π, 11 δ", "spin": 1, "S²": 0.75, "highest_filled_level_eV": -3.26, "dipole_D": 3.4, "next_configuration_eV": 0.97, "starts_tried": 14}, {"distance_Å": 1.0, "screening": 0.00839, "electrons": "30 σ, 32 π, 11 δ", "spin": 1, "S²": 0.75, "highest_filled_level_eV": -2.75, "dipole_D": 3.17, "spin_in_other_methods": {"Hartree–Fock": 3}, "next_configuration_eV": 0.17, "starts_tried": 15}, {"distance_Å": 1.1, "screening": 0.00603, "electrons": "31 σ, 32 π, 10 δ", "spin": 3, "S²": 3.76, "highest_filled_level_eV": -3.67, "dipole_D": 0.77, "next_configuration_eV": 0.63, "starts_tried": 16}, {"distance_Å": 1.2, "screening": 0.00429, "electrons": "31 σ, 32 π, 10 δ", "spin": 3, "S²": 3.76, "highest_filled_level_eV": -3.76, "dipole_D": 1.31, "starts_tried": 30}, {"distance_Å": 1.3, "screening": 0.00303, "electrons": "31 σ, 32 π, 10 δ", "spin": 3, "S²": 3.76, "highest_filled_level_eV": -3.36, "dipole_D": 1.65, "next_configuration_eV": 0.94, "starts_tried": 36}, {"distance_Å": 1.4, "screening": 0.00212, "electrons": "32 σ, 32 π, 9 δ", "spin": 3, "S²": 3.76, "highest_filled_level_eV": -3.47, "dipole_D": -0.75, "next_configuration_eV": 0.08, "starts_tried": 40}, {"distance_Å": 1.5, "screening": 0.00141, "electrons": "32 σ, 32 π, 9 δ", "spin": 3, "S²": 3.76, "highest_filled_level_eV": -3.84, "dipole_D": 0.22, "spin_in_other_methods": {"LDA": 1, "ωB97M-V": 1, "CCSD(T)": 1}, "next_configuration_eV": 0.23, "starts_tried": 35}, {"distance_Å": 1.6, "screening": 0.000897, "electrons": "32 σ, 32 π, 9 δ", "spin": 3, "S²": 3.76, "highest_filled_level_eV": -3.77, "dipole_D": 1.02, "spin_in_other_methods": {"LDA": 1, "PBE0": 1, "ωB97M-V": 1, "MP2": 1, "CCSD(T)": 1}, "next_configuration_eV": 0.1, "starts_tried": 39}, {"distance_Å": 1.8, "screening": 0.000193, "electrons": "33 σ, 32 π, 8 δ", "spin": 1, "S²": 0.77, "highest_filled_level_eV": -4.27, "dipole_D": 3.21, "next_configuration_eV": 0.44, "starts_tried": 24}, {"distance_Å": 2.0, "screening": -0.000195, "electrons": "33 σ, 32 π, 8 δ", "spin": 1, "S²": 0.76, "highest_filled_level_eV": -4.46, "dipole_D": 4.31, "next_configuration_eV": 0.48, "starts_tried": 24}, {"distance_Å": 2.2, "screening": -0.000362, "electrons": "33 σ, 32 π, 8 δ", "spin": 1, "S²": 0.76, "highest_filled_level_eV": -4.51, "dipole_D": 5.1, "next_configuration_eV": 0.34, "starts_tried": 33}]}, "convergence_with_the_basis": [{"distance_Å": 0.45, "r²SCAN_eV": {"double_zeta": 2835.3, "triple_zeta": 2811.5, "quadruple_zeta": 2807.9}, "triple_over_quadruple_in_%": 0.1}, {"distance_Å": 0.9, "r²SCAN_eV": {"double_zeta": 245.2, "triple_zeta": 244.1, "quadruple_zeta": 243.1}, "triple_over_quadruple_in_%": 0.4}, {"distance_Å": 1.4, "r²SCAN_eV": {"double_zeta": 28.85, "triple_zeta": 28.8, "quadruple_zeta": 28.67}, "triple_over_quadruple_in_%": 0.4}, {"distance_Å": 1.8, "r²SCAN_eV": {"double_zeta": 1.966, "triple_zeta": 2.04, "quadruple_zeta": 2.031}, "triple_over_quadruple_in_%": 0.5}], "against_VASP": {"about": "How close VASP's PAW files can come. These are other runs than those above: r²SCAN without spin and with Fermi smearing of 0.3 eV, for the pair and its atoms, so that both codes treat spin and occupations alike. The values are free energies. VASP had its PBE-made files, a cubic box of 11 Å and the stated cutoff. Its error is against PySCF with all electrons, and includes those of its frozen cores, its overlapping spheres, its cutoff and its box, and that of PySCF's basis. The box's reached 3.5% in tests with Cs, at 3 eV. VASP's error is given as a percentage only where the all-electron repulsion is over 3 eV. A null is a run that didn't converge or finish, as VASP's may not where its spheres overlap far.", "values": [{"distance_Å": 1.0, "all_electrons_eV": 157.6, "VASP_eV": {"As and Zr_sv at 400 eV": 122.7, "As_d and Zr_sv at 400 eV": 145.4, "As_sv_GW and Zr_sv_GW at 900 eV": 178.3}, "error_in_%": {"As and Zr_sv at 400 eV": -22.1, "As_d and Zr_sv at 400 eV": -7.7, "As_sv_GW and Zr_sv_GW at 900 eV": 13.1}}, {"distance_Å": 1.1, "all_electrons_eV": 102.9, "VASP_eV": {"As and Zr_sv at 400 eV": 86.09, "As_d and Zr_sv at 400 eV": 89.93, "As_sv_GW and Zr_sv_GW at 900 eV": 109.6}, "error_in_%": {"As and Zr_sv at 400 eV": -16.3, "As_d and Zr_sv at 400 eV": -12.6, "As_sv_GW and Zr_sv_GW at 900 eV": 6.5}}, {"distance_Å": 1.2, "all_electrons_eV": 66.98, "VASP_eV": {"As and Zr_sv at 400 eV": 60.33, "As_d and Zr_sv at 400 eV": 56.84, "As_sv_GW and Zr_sv_GW at 900 eV": 68.85}, "error_in_%": {"As and Zr_sv at 400 eV": -9.9, "As_d and Zr_sv at 400 eV": -15.1, "As_sv_GW and Zr_sv_GW at 900 eV": 2.8}}, {"distance_Å": 1.3, "all_electrons_eV": 43.28, "VASP_eV": {"As and Zr_sv at 400 eV": 41.36, "As_d and Zr_sv at 400 eV": 36.53, "As_sv_GW and Zr_sv_GW at 900 eV": 43.74}, "error_in_%": {"As and Zr_sv at 400 eV": -4.4, "As_d and Zr_sv at 400 eV": -15.6, "As_sv_GW and Zr_sv_GW at 900 eV": 1.1}}, {"distance_Å": 1.4, "all_electrons_eV": 27.45, "VASP_eV": {"As and Zr_sv at 400 eV": 27.16, "As_d and Zr_sv at 400 eV": 23.62, "As_sv_GW and Zr_sv_GW at 900 eV": 27.56}, "error_in_%": {"As and Zr_sv at 400 eV": -1.1, "As_d and Zr_sv at 400 eV": -14.0, "As_sv_GW and Zr_sv_GW at 900 eV": 0.4}}, {"distance_Å": 1.5, "all_electrons_eV": 16.6, "VASP_eV": {"As and Zr_sv at 400 eV": 16.75, "As_d and Zr_sv at 400 eV": 14.9, "As_sv_GW and Zr_sv_GW at 900 eV": 16.62}, "error_in_%": {"As and Zr_sv at 400 eV": 0.9, "As_d and Zr_sv at 400 eV": -10.2, "As_sv_GW and Zr_sv_GW at 900 eV": 0.1}}, {"distance_Å": 1.6, "all_electrons_eV": 9.034, "VASP_eV": {"As and Zr_sv at 400 eV": 9.258, "As_d and Zr_sv at 400 eV": 8.579, "As_sv_GW and Zr_sv_GW at 900 eV": 9.036}, "error_in_%": {"As and Zr_sv at 400 eV": 2.5, "As_d and Zr_sv at 400 eV": -5.0, "As_sv_GW and Zr_sv_GW at 900 eV": 0.0}}, {"distance_Å": 1.8, "all_electrons_eV": 0.196, "VASP_eV": {"As and Zr_sv at 400 eV": 0.3, "As_d and Zr_sv at 400 eV": 0.359, "As_sv_GW and Zr_sv_GW at 900 eV": 0.197}}, {"distance_Å": 2.0, "all_electrons_eV": -3.659, "VASP_eV": {"As and Zr_sv at 400 eV": -3.632, "As_d and Zr_sv at 400 eV": -3.589, "As_sv_GW and Zr_sv_GW at 900 eV": -3.649}}, {"distance_Å": 2.2, "all_electrons_eV": -4.949, "VASP_eV": {"As and Zr_sv at 400 eV": -4.941, "As_d and Zr_sv at 400 eV": -4.918, "As_sv_GW and Zr_sv_GW at 900 eV": -4.936}}]}, "run_times": ["a free atom's levels in PySCF, in r²SCAN and then Hartree–Fock, to choose its frozen core, 2 runs (1 atoms): 3 to 7 s each on 16 vCPUs (AMD EPYC, Intel Xeon).", "all-electron runs of a free atom in PySCF: a search of its configurations in r²SCAN, and then LDA, PBE0, ωB97M-V, Hartree–Fock, MP2 and CCSD(T), 2 runs (1 atoms): 27 to 171 s each on 16 vCPUs (Intel Xeon).", "all-electron runs of the pair at each distance in PySCF: a search of its configurations in r²SCAN, and then LDA, PBE0, ωB97M-V, Hartree–Fock, MP2 and CCSD(T) (2 atoms): 4,351 s on 32 vCPUs (AMD EPYC).", "a search of the pair's configurations, in all-electron Hartree–Fock in PySCF (2 atoms): 2,810 s on 16 vCPUs (AMD EPYC).", "all-electron runs of a free atom in PySCF, from each high-spin filling of its s and d orbitals: r²SCAN, LDA, PBE0, ωB97M-V, Hartree–Fock, MP2 and CCSD(T) (1 atoms): 260 s on 16 vCPUs (AMD EPYC).", "all-electron r²SCAN single points without spin in PySCF, of the pair and its atoms (2 atoms): 143 s on 16 vCPUs (AMD EPYC)."]}